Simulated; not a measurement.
{"formula": "Cs2SeCl6", "space_group": "Fm-3m", "property": "lattice thermal conductivity", "of": {"temperature_K": 300}, "method": {"name": "the phonons' Boltzmann equation with three-phonon, four-phonon and isotope scattering, and wave-like tunnelling between branches, on forces from r²SCAN+rVV10", "program": "The DFT code, phono3py 4.13 and FourPhonon 1.3, with our own scripts for the force constants", "known_error": "In our test of r²SCAN near 300 K on 7 crystals with such strongly damped phonons, it was typically a factor of 1.4 from the measured value, and mostly too low."}, "notes": ["The conductivity is a mean over directions, for the perfect lattice as it is at 0 K, whether or not that survives to this temperature.", "The force constants were fitted to the forces in 56 randomly displaced supercells, with Born charges found by perturbation theory with r²SCAN.", "The strongest bonds set the cubic forces' share, which says little of a loosely held atom.", "The carriers' medians are weighted by the heat that each mode carries, and that of the free path needn't be the product of the other two. These medians follow whichever modes still carry the heat, so more scattering can raise them.", "Branches are counted from the lowest at each wavevector.", "The phonons' mesh has 1,331 wavevectors, and a listed mode's share of the heat is that of all its equivalent wavevectors together. The modes nearest Γ also stand for the longer waves that the mesh misses, so their shares, and those of the lowest frequencies, depend on the mesh. The four-phonon rates are sampled at random, so the lifetime and share of a mode that is scattered mostly that way can be far off.", "Tunnelling between branches is in the conductivity, and is left out of the shares of the heat and of the medians.", "Wavevectors q are in the reciprocal axes of the conventional cell.", "The remaining notes are on the crystal's structure and ground state.", "The gap of a halide in r²SCAN+rVV10 is typically 25 to 35% too narrow, by our tests."], "caution": "Some of these results are doubtful; see the notes after them.", "structure": {"cell": {"a": 10.204}, "sites": [["Cs", "8c", 0.25, 0.25, 0.25], ["Se", "4a", 0, 0, 0], ["Cl", "24e", 0.2373, 0, 0]], "relaxed_in": "r²SCAN+rVV10", "starting_structure": "a measured one from the Crystallography Open Database"}, "values": {"conductivity_W_per_m_K": 0.87, "isotopically_pure_conductivity_W_per_m_K": 0.9, "conductivity_in_100_nm_grains_W_per_m_K": 0.74, "frequency_below_which_heat_is_carried_in_100_nm_grains_cm-1": {"50%": 40, "90%": 276}, "percent_of_heat_by_the_lowest_three_branches_in_100_nm_grains": 61, "lattice_thermal_diffusivity_mm2_per_s": 0.65, "isochoric_heat_capacity_MJ_per_m3_K": 1.34, "heat_carriers": {"median_free_path_nm": 8.5, "median_speed_km_per_s": 1.6, "median_lifetime_ps": 5.0, "percent_of_heat_capacity_that_carries_half_the_heat": 2.0}, "frequency_below_which_heat_is_carried_cm-1": {"50%": 36, "90%": 264}, "percent_of_heat_by_frequency_cm-1": {"0 to 50": 66, "50 to 100": 12, "100 to 150": 0, "150 to 200": 1, "200 to 250": 6, "250 to 300": 15, "over 300": 1}, "percent_of_heat_by_branch": {"1": 21, "2": 19, "3": 27, "4": 1, "5": 1, "6": 7, "7 to 27": 25}, "modes_that_carry_the_most_heat": [{"branch": 3, "at": "q = (1/11, 1/11, 1/11)", "equivalent_wavevectors": 8, "frequency_cm-1": 15, "speed_km_per_s": 2.9, "lifetime_ps": 28, "percent_of_heat": 5.3}, {"branch": 3, "at": "q = (2/11, 0, 0)", "equivalent_wavevectors": 6, "frequency_cm-1": 16, "speed_km_per_s": 2.6, "lifetime_ps": 43, "percent_of_heat": 4.8}, {"branch": 2, "at": "q = (1/11, 1/11, 1/11)", "equivalent_wavevectors": 8, "frequency_cm-1": 8, "speed_km_per_s": 1.5, "lifetime_ps": 51, "percent_of_heat": 2.5}, {"branch": 1, "at": "q = (1/11, 1/11, 1/11)", "equivalent_wavevectors": 8, "frequency_cm-1": 8, "speed_km_per_s": 1.5, "lifetime_ps": 51, "percent_of_heat": 2.5}, {"branch": 1, "at": "q = (2/11, 2/11, 0)", "equivalent_wavevectors": 12, "frequency_cm-1": 11, "speed_km_per_s": 1.4, "lifetime_ps": 52, "percent_of_heat": 2.4}, {"branch": 3, "at": "q = (3/11, 1/11, 1/11)", "equivalent_wavevectors": 24, "frequency_cm-1": 27, "speed_km_per_s": 2.7, "lifetime_ps": 6.6, "percent_of_heat": 2.3}, {"branch": 1, "at": "q = (3/11, 1/11, 1/11)", "equivalent_wavevectors": 24, "frequency_cm-1": 16, "speed_km_per_s": 1.7, "lifetime_ps": 17, "percent_of_heat": 2.3}, {"branch": 3, "at": "q = (2/11, 2/11, 0)", "equivalent_wavevectors": 12, "frequency_cm-1": 24, "speed_km_per_s": 2.7, "lifetime_ps": 9.7, "percent_of_heat": 1.8}], "heat_capacity_weighted_anharmonic_linewidth_percent_of_frequency": 4.8, "cubic_forces_at_classical_thermal_displacements_percent_of_harmonic": 22, "four_phonon_percent_of_heat_carrying_phonons_scattering": 17, "tunnelling_percent_of_conductivity": 12}, "ground_state": {"method": "r²SCAN+rVV10", "program": "dft", "energy_above_hull_meV_per_atom": 0, "magnetic_order": "none"}, "notes_on_the_results": {"notes": ["The conductivity would be 22% higher without four-phonon scattering, and 2% lower in the relaxation-time approximation.", "Our own correction for the longest sound waves, which phono3py's mesh samples poorly, gives 8% of the conductivity.", "The grains' walls are taken to scatter every phonon. The conductivity in grains includes 0.10 W/(m K) of tunnelling, which was calculated again with the walls' scattering added to the modes' widths.", "Tunnelling isn't calculated again for the mean values without four-phonon scattering and with one isotope of each element, but is held at 0.10 W/(m K).", "By the fitted force constants, the lowest optical mode at Γ is 56 cm⁻¹, with 97% of its kinetic energy on Cs; and the lowest mode of the waves that double the cell, at L, is 32 cm⁻¹, moving the atoms mostly across the wavevector, with 51% of its kinetic energy on Cs, 33% on Cl and 16% on Se. Under 40 cm⁻¹ the fit can be off by tens of cm⁻¹, and can hide a weak instability. A mode can be low because its atoms are heavy, so these shares needn't show which atom is held most loosely.", "At 300 K its phonons are strongly damped. Heat then also shifts their frequencies, which is left out, and can change the value by a third or more.", "A separate calculation of its harmonic spectrum, by frozen waves, found no imaginary mode at its own wavevectors."]}, "run_times": {"this_property": ["Drawing of randomly displaced supercells: 1 s on 4 vCPUs (Intel Xeon).", "r²SCAN+rVV10 single point, 40 runs: from 12 s (27 atoms, 4 k-points) to 23 s (36 atoms, 4 k-points) on 4 vCPUs (AMD EPYC), summing to 11 min.", "r²SCAN+rVV10 single point, 20 runs: from 5 s (45 atoms, 4 k-points) to 15 s (45 atoms, 2×2×2 k-mesh) on 16 vCPUs (AMD EPYC), summing to 2.9 min.", "r²SCAN DFPT permittivity and Born charges with their ground state (9 atoms, 4×4×4 k-mesh, further k-points of its own for the field's response): 22 s on 4 vCPUs (AMD EPYC).", "phono3py and FourPhonon, phonon Boltzmann transport with three-phonon scattering and randomly sampled four-phonon processes, after a fit of force constants to given forces (9 atoms, 1,331 three-phonon q-points): 82 s on 16 vCPUs (AMD EPYC).", "Together these used 1.9 vCPU-hours."]}}